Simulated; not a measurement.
{"formula": "CsNaSn2I6", "space_group": "R3", "property": "relaxed structure and formation energy", "method": {"name": "r²SCAN+rVV10", "program": "our DFT code"}, "notes": ["The values with spin–orbit coupling rest on a further run, with no atom moved. All the others leave it out. In our tests on six compounds, our DFT code and VASP differed by 0.01 eV per atom on average in the coupling's effect on the formation energy.", "The hull is built from a list of measured and predicted phases of these elements, in the same method. Most of those were relaxed by a learned potential and then loosely by DFT, which in a few left the potential's cell as it was.", "A label such as Sn1 counts that element's sites, in the structure's order.", "The formation energy is relative to bcc Cs, bcc Na, grey Sn and solid I₂.", "Our list of phases has no other structure of this formula, so none was compared.", "The gap of a halide in r²SCAN+rVV10 is typically 25 to 35% too narrow, by our tests.", "With spin–orbit coupling a gap in r²SCAN+rVV10 is usually too narrow, so it needn't be nearer the real one than the gap without."], "structure": {"cell": {"a": 8.351, "c": 21.812}, "sites": [["Cs", "3a", 0, 0, 0], ["Na", "3a", 0, 0, 0.4666], ["Sn", "3a", 0, 0, 0.267], ["Sn", "3a", 0, 0, 0.7781], ["I", "9b", 0.0055, 0.5657, 0.0322], ["I", "9b", 0.0316, 0.3402, 0.861]], "relaxed_in": "r²SCAN+rVV10", "before_relaxation": {"source": "a calculated one from the Alexandria database", "space_group": "R3", "cell": {"a": 8.479, "c": 22.469}, "sites": [["Cs", "3a", 0, 0, 0], ["Na", "3a", 0, 0, 0.4707], ["Sn", "3a", 0, 0, 0.2706], ["Sn", "3a", 0, 0, 0.7813], ["I", "9b", 0.0075, 0.5679, 0.0393], ["I", "9b", 0.0367, 0.3421, 0.8663]]}}, "values": {"formation_energy_eV_per_atom": -0.932, "energy_above_hull_meV_per_atom": 54, "cohesive_energy_eV_per_atom": 2.69, "band_gap_eV": 1.29, "gap_is_direct": false, "least_direct_gap_eV": 1.38, "density_g_per_cm3": 4.37, "volume_Å3_per_atom": 43.92, "magnetic_order": "none", "formation_energy_with_spin_orbit_eV_per_atom": -0.915, "band_gap_with_spin_orbit_eV": 1.0, "least_direct_gap_with_spin_orbit_eV": 1.05, "dimensions_of_bonding": 3, "is_polar": true, "nearest_neighbours_Å": {"Sn–I": 3.04, "Na–I": 3.28, "Cs–I": 3.72}, "neighbours": {"Cs": "6 I (3 at 3.72 and 3 at 4.07 Å) [3 more I at 4.75 Å]", "Na": "6 I (3 at 3.28 and 3 at 3.30 Å) [NaI₆ octahedron, angles 77 to 105°]", "Sn1": "6 I (3 at 3.07 and 3 at 3.24 Å) [SnI₆ octahedron, angles 81 to 99°]", "Sn2": "6 I (3 at 3.04 and 3 at 3.27 Å) [SnI₆ octahedron, angles 81 to 97°]", "I1": "2 Sn at 3.04 and 3.24 Å, 1 Na at 3.28 Å and 1 Cs at 3.72 Å", "I2": "2 Sn at 3.07 and 3.27 Å, 1 Na at 3.30 Å and 1 Cs at 4.07 Å"}, "lowest_mixture_of_other_formulas": [{"formula": "CsSnI3", "space_group": "Pnma", "share_of_atoms": 0.5, "formation_energy_eV_per_atom": -1.071, "structure_is_from": "the Materials Project"}, {"formula": "SnI2", "space_group": "P3m1", "share_of_atoms": 0.3, "formation_energy_eV_per_atom": -0.523, "structure_is_by_analogy": true}, {"formula": "NaI", "space_group": "Fm-3m", "share_of_atoms": 0.2, "formation_energy_eV_per_atom": -1.472, "structure_is_from": "the Materials Project"}], "energy_above_that_mixture_meV_per_atom": 54}, "notes_on_the_results": {"notes": ["DFT reaches this structure both by itself and after a learned potential has taken the relaxation's first steps. No distortion of lower symmetry was looked for, except any that an order of spins or orbitals brings, so the crystal may be unstable against one.", "Through its 6 I, Na shares a face with 1 Sn, edges with 3 Sn, and corners with 3 Sn. Through its 6 I, Sn1 shares a face with 1 Na, and corners with 3 Na and 6 Sn (Sn–I–Sn 137 to 159°). Through its 6 I, Sn2 shares edges with 3 Na, and corners with 6 Sn (Sn–I–Sn 137 to 159°). That count leaves out Cs.", "No moments survive from a start with parallel spins.", "The band gap is indirect, from Γ to a point near k = (0, 0, 0.39). At their nearest, the two edges' k-points lie 0.11 Å⁻¹ apart. The least direct gap lies at a point near k = (0, 0, 0.13). Here k is in the reciprocal axes of the conventional cell."], "on_the_method": {"known_error": "On compounds with a large volume per atom in our tests, it missed measured formation enthalpies by 0.06 eV per atom and volumes by 1.7% on average. Its competing phases and elements may have used any of our builds. Put on one zero, their energies agreed within 0.13 meV per atom in nine of ten, but about one magnetic run in fifty ended in another state."}}, "run_times": {"relaxation_and_ground_state": ["The learned potential PET-MAD, first guess at the structure, which DFT may not use (10 atoms): 26 s on 4 vCPUs (Intel Xeon).", "Our DFT code, r²SCAN+rVV10 single point, 3 runs (10 atoms): from 10 s (16 k-points) to 27 s (3×3×3 k-mesh, spin-polarised) on 4 vCPUs (Intel Xeon), summing to 63 s.", "Our DFT code, r²SCAN+rVV10 relaxation, 3 runs (10 atoms): from 12 s (98 k-points, 2 steps) to 18 s (25 k-points, 10 steps) on 16 vCPUs (Intel Xeon), summing to 46 s.", "Our DFT code, r²SCAN+rVV10 relaxation (10 atoms, 16 k-points, 6 steps): 34 s on 4 vCPUs (Intel Xeon).", "Our DFT code, r²SCAN+rVV10 single point with band energies, 2 runs (10 atoms, 3×3×3 k-mesh): 5 s (bands at 29 k-points) and 10 s (bands at 44 k-points) on 16 vCPUs.", "Our DFT code, r²SCAN+rVV10 single point with band energies, 2 runs (10 atoms, 3×3×3 k-mesh): 18 s (bands at 7 k-points) and 41 s (bands at 24 k-points) on 4 vCPUs.", "Our DFT code, r²SCAN+rVV10+SOC single point with band energies, 2 runs (10 atoms, 16 k-points): 8 s (with a search for the band edges over many further k-points) and 17 s (bands at 12 k-points) on 16 vCPUs.", "Together these used 35 vCPU-minutes."]}}